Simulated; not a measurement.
{"formula": "ScCuAuZn", "space_group": "F-43m", "property": "Bader charges", "method": {"name": "r²SCAN, with Bader's analysis of the density", "program": "our DFT code", "known_error": "In our tests on over 100 crystals, our DFT code's and VASP's mean charges of an element differed by 0.01 e in the median, and by about 0.3 e at most, in perchlorates, where our DFT code's match a calculation with all the electrons."}, "notes": ["A Bader charge is not an oxidation state: in a salt it's usually smaller, and in an alloy it also counts how the atoms share the space.", "Our own script averages the atoms' charges, and gives any maximum of the density on a bond between two like atoms of a non-metal or metalloid to those atoms.", "Electrons between the atoms, as in an electride, count as an atom's unless the density has a maximum there.", "The values leave out spin–orbit coupling."], "structure": {"cell": {"a": 6.347}, "sites": [["Sc", "4a", 0, 0, 0], ["Cu", "4c", 0.25, 0.25, 0.25], ["Au", "4d", 0.75, 0.75, 0.75], ["Zn", "4b", 0.5, 0.5, 0.5]], "relaxed_in": "r²SCAN", "starting_structure": "a calculated one from the Open Quantum Materials Database"}, "values": {"mean_charges_e": {"Sc": 1.61, "Cu": -0.44, "Au": -1.34, "Zn": 0.16}, "mean_basin_volumes_Å3": {"Sc": 10.3, "Cu": 16.0, "Au": 23.6, "Zn": 14.0}}, "ground_state": {"method": "r²SCAN", "program": "our DFT code", "energy_above_hull_meV_per_atom": 72, "magnetic_order": "none"}, "run_times": {"this_property": ["Our DFT code, r²SCAN single point with Bader charges (4 atoms, 15×15×15 k-mesh): 15 s on 4 vCPUs (AMD EPYC)."]}}